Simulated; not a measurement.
{"formula": "Ca6NiSb2", "space_group": "P-62m", "property": "orbital make-up of the electronic states", "method": {"name": "r²SCAN+rVV10, with Löwdin's projections of the states", "program": "our DFT code", "known_error": "In our tests on 61 crystals, our DFT code and VASP agreed within 0.05 eV on a centre and 1 point on a share nine times in ten, but another choice of orbitals often changes a share by 10 to 60% of itself, and typically moves a centre by 0.1 eV, or by 0.3 for an early metal's d and 0.7 for a metal's p."}, "notes": ["Our DFT code projects the states on free atoms' orbitals, made orthogonal by Löwdin's method, and our own script averages over energy, so counts and shares are approximate.", "A shell's centre is the mean energy of the middle 80% of its filled states, over all its element's atoms, and its marks are the means around their 10% and 90% points. Its count includes its share of the bonds, so a formally empty shell has one too.", "Energies are from the valence-band top, and states are counted down to −12 eV, or −17 for Sb 5s and Sb 5p. A shell may have gaps between its marks, so its centre is a mean and needn't be a level. Weight in a distant band can pull a mark far out, and the centre too.", "The shares of the highest filled and the lowest empty state are means over any states that are degenerate with them. Those within 0.3 eV can differ, since a flatter band nearby can outweigh that state.", "The empty d shell of Ca is projected on for the shares, and not for the counts.", "The d shell of Ca is wide enough to take in part of the neighbours' states, so its weight in the filled states can be too high.", "These states are calculated without spin–orbit coupling, which would split Sb 5p.", "The remaining notes are on the crystal's structure and ground state.", "r²SCAN+rVV10 can choose the wrong magnetic order, or give one to a crystal that really has none."], "caution": "Some of these results are doubtful; see the notes after them.", "values": {"filled_shells": {"Ni 3d": {"electrons_per_atom": 9.1, "centre_eV": -1.35, "lower_mark_eV": -1.6, "upper_mark_eV": -1.0}, "Sb 5s": {"electrons_per_atom": 1.8, "centre_eV": -9.42, "lower_mark_eV": -9.7, "upper_mark_eV": -7.5}, "Sb 5p": {"electrons_per_atom": 5.0, "centre_eV": -2.57, "lower_mark_eV": -3.6, "upper_mark_eV": -1.3}}, "shares_within_0.3_eV_of_the_valence_band_top_percent": {"Ca 3d": 48, "Sb 5p": 7, "Ni 3d": 5, "the rest": 40}, "shares_within_0.3_eV_of_the_conduction_band_bottom_percent": {"Ca 3d": 52, "Sb 5p": 6, "Ni 3d": 4, "Sb 5s": 1, "the rest": 38}, "shares_of_the_highest_filled_state_percent": {"Ca 3d": 41, "Ni 3d": 5, "the rest": 54}, "shares_of_the_lowest_empty_state_percent": {"Ca 3d": 48, "Ni 3d": 6, "Sb 5p": 3, "the rest": 44}}, "structure": {"cell": {"a": 8.214, "c": 4.525}, "sites": [["Ca", "3f", 0.4063, 0, 0], ["Ca", "3g", 0.7574, 0, 0.5], ["Ni", "1a", 0, 0, 0], ["Sb", "2d", "1/3", "2/3", 0.5]], "relaxed_in": "r²SCAN+rVV10", "starting_structure": "a calculated one from the Alexandria database"}, "ground_state": {"method": "r²SCAN+rVV10", "program": "our DFT code", "energy_above_hull_meV_per_atom": 72, "magnetic_order": "antiferromagnetic"}, "notes_on_the_results": {"notes": ["The rest of the states lies in shells that aren't named, such as most elements' outer s, or in no orbital, as between the atoms. At the valence-band top and lowest empty state it is so large that the named shells are a poor description. Most metals' empty p shells aren't projected on, so their neighbours' counts and shares take in part of that weight.", "The remaining notes are on the crystal's structure and ground state.", "In its magnetic order, a distortion strains the crystal by up to 1.0% and shifts atoms by up to 0.06 Å, which is averaged out in the structure that is given.", "Calculated moments can open a gap as narrow as this crystal's in one that is really a metal, as r²SCAN's do in TaSe₂, though a real gap may also be wider."]}, "run_times": {"this_property": ["Our DFT code, r²SCAN+rVV10 single point with density of states, 5 runs (18 atoms, 8×8×8 k-mesh for the density of states, spin-polarised): from 7.9 min (6×6×6 k-mesh) to 19 min (4×4×4 k-mesh) on 16 vCPUs, summing to 63 min.", "Our DFT code, r²SCAN+rVV10 single point with density of states (18 atoms, 6×6×6 k-mesh, 8×8×8 k-mesh for the density of states, spin-polarised): 18 min on 32 vCPUs (Intel Xeon).", "Our DFT code, r²SCAN+rVV10 single point with density of states, with its SCF unconverged (18 atoms, 6×6×6 k-mesh, 8×8×8 k-mesh for the density of states, spin-polarised): 33 min on 16 vCPUs (Intel Xeon).", "Together these used 35 vCPU-hours.", "Of these, the runs added for the analysis of the shells (methods run: r²SCAN+rVV10) used 27 vCPU-hours.", "Of these, the runs added for the analysis of the band edges (methods run: r²SCAN+rVV10) used 7.9 vCPU-hours.", "A calculation may also rest on runs that weren't added for it."]}}